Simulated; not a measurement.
{"formula": "UMoC2", "space_group": "Pnma", "property": "surface energy and work function", "of": {"face": "(1 0 2)", "termination": "U, with C at 0.15 Å, U at 0.27 Å and MoC2 at 0.53 Å beneath it as cut"}, "method": {"name": "r²SCAN on a slab", "program": "dft", "known_error": "In our r²SCAN tests on four faces of Fe and Ni, work functions were 0.25 to 1.0 eV too low, and Fe's mean surface energy matched measurement; other magnets' are untested."}, "notes": ["The slab was started in the crystal's magnetic order, and no other was tried at the face.", "Its f electrons can settle in other orbitals than the crystal's, which isn't checked directly. In our tests that moved a metal's surface energy by about 0.1 J/m², and made an oxide's far too high.", "The surface stress is rough: in our test on one face of a metal, it went from 0.8 to 1.9 N/m with the mesh and the thickness.", "The moments are sizes, for each element's outermost atoms, however deep those lie. Each is within a sphere whose radius is about 0.4 of its atom's shortest bond, so a change in that bond at the face changes the value by that alone.", "The slab is bare and stoichiometric. A learned potential (PET-OMat) chose its cut and starting positions, from which r²SCAN relaxed it. A reconstruction may have been missed, and no other thickness was tried.", "The values leave out spin–orbit coupling.", "The remaining notes are on the crystal's structure and ground state.", "A partly filled 5f shell has several states in r²SCAN, and a calculation can end in one that is up to 0.1 eV per atom above the lowest, with another gap and another ranking of the magnetic orders. In our tests, r²SCAN's volumes for metals with moments on uranium ran from 4% too small to 7% too large. In our tests against measurement, r²SCAN bound uranium's carbides too weakly, by 0.05 to 0.3 eV per atom, and most where they have least carbon.", "DFT can miss strong correlation in the 5f bands of uranium, so the real states at the Fermi level may be quite different.", "r²SCAN can give a metal moments that are too large, or that the real one lacks, and can choose the wrong order."], "caution": "The crystal's structure or ground state is in some doubt; see the notes after the results.", "structure": {"cell": {"a": 5.689, "b": 3.248, "c": 10.977}, "sites": [["U", "4c", 0.0791, 0.25, 0.1421], ["Mo", "4c", 0.4217, 0.25, 0.8986], ["C", "4c", 0.1656, 0.25, 0.7549], ["C", "4c", 0.2474, 0.25, 0.4915]], "relaxed_in": "r²SCAN", "starting_structure": "a measured one from the Crystallography Open Database", "slab": {"atoms": 96, "thickness_A": 11.8, "surface_cell": {"a": 3.25, "b": 31.63, "gamma": 90.0}}}, "values": {"surface_energy_J_per_m2": 2.4, "work_function_eV": 3.05, "tensile_surface_stress_averaged_over_directions_N_per_m": 1.9, "outer_atoms_move_out_from_slab_middle_A": {"U": -0.07}, "moment_within_spheres_of_topmost_atoms_μB": {"U": 1.49}, "their_moment_within_spheres_in_the_crystal_μB": {"U": 0.95}}, "ground_state": {"method": "r²SCAN", "program": "dft", "energy_above_hull_meV_per_atom": 0, "magnetic_order": "antiferromagnetic"}, "notes_on_the_results": {"notes": ["The cut breaks 27.3 U–Mo (3.25 to 3.31 Å), 15.6 U–C (2.51 to 2.52 Å), 7.8 Mo–C (2.18 to 2.21 Å), 7.8 U–U (3.63 to 3.70 Å) and 3.9 Mo–Mo (2.89 Å) bonds per nm², for the two new faces together.", "The remaining notes are on the crystal's structure and ground state.", "The ground state's moments on uranium are the spins alone, without the orbital moments that spin–orbit coupling brings. The real moments on uranium, and their order, may be quite different, and in many such metals they vanish.", "Spin–orbit coupling takes the ground state's density of states at the Fermi level from 0.61 to 0.76 per eV per atom."]}, "run_times": {"this_property": ["The learned potential PET-OMat, first guess at the structure, which DFT may not use (32 atoms): 9 s on 4 vCPUs (AMD EPYC).", "The learned potential PET-OMat, screening and relaxations of candidate slabs, 5 runs: from 50 s (at most 96 atoms, 1 face) to 2.7 min (at most 155 atoms, 6 faces) on 16 vCPUs, summing to 8.7 min.", "r²SCAN relaxation in a fixed cell, 3 runs (spin-polarised, cell with vacuum): from 2.9 min (32 atoms, 48 k-points, 7 steps) to 12 min (96 atoms, 24 k-points, 8 steps) on 16 vCPUs, summing to 19 min.", "r²SCAN single point, 6 runs (spin-polarised): from 50 s (32 atoms, 510 k-points) to 9.9 min (96 atoms, 34 k-points, cell with vacuum) on 16 vCPUs, summing to 26 min.", "Together these used 14 vCPU-hours.", "These runs were for 3 cuts of its faces together."]}}